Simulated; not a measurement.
{"film": "amorphous In–Ga–Zn oxide (In:Ga:Zn = 1:4:1)", "defect": "one Cl in place of an O", "series": "Cl atoms in place of O in amorphous In–Ga–Zn oxide (In:Ga:Zn = 1:4:1), from site to site", "method": "Plane-wave PAW DFT in our DFT code, at the one k-point (¼, ¼, ¼) and at the film's own fixed lattice. r²SCAN found the structures, with the middle of a smooth cutoff at 330 eV in the searches and then at 540 eV. HSE06, DD-PBE0 and HISS are single points at those structures, at 510 eV. DD-PBE0 has 1/ε∞ = 0.294 of exact exchange, by the film's calculated ε∞, and HISS is a double range-separated hybrid. An even number of electrons was relaxed without spin, and then tested for a lower magnetic state in r²SCAN, but not in the hybrids. \"HSE06, relaxed\" is no single point, but has each structure converged again in HSE06. At each charge DFT relaxed starting structures about the site. Where a first round of those gave a form of the wanted sort, with an even number of electrons, a learned potential proposed more. The lowest form of that sort was taken, which needn't be the lowest in the cell. Where hops were searched, it then settled, step by step, into any lower minimum that it reaches with its charge kept, either over less than 0.2 eV or, if that minimum is no hop away, by a way no higher than its lowest hop. The film wasn't annealed about it. At +1 it's the ion Cl⁻ at the chosen O's site, or within 2.5 Å of it. At −1, r²SCAN searched for a form that traps two further electrons on metals, of which one lies within 4.2 Å of that site or of the ion. Where there is none, or the level (+1/−1) lies over the conduction edge, it's a shallow donor as far as this search shows, and any such trap is at most metastable. Its starts had the ion at or beside its site, so that form and level are for an ion that has had no time to diffuse away. Parting into a neutral vacancy and a distant ion is often lower, and is estimated apart, where both were calculated. That adds the vacancy's formation energy to that of the added ion that is its cell's lowest in r²SCAN, with no interaction or barrier. Charge 0 wasn't searched, since all three traps of one electron that we tested gave it to the band in a larger cell. A formation energy has the Fermi level at the same method's conduction edge, counts Cl from ½Cl₂ and O from ½O₂ at rest, and has Kumagai and Oba's correction for a charge's images. A level (q/q′) is the Fermi level at which those charges' lowest forms tie. Unless they say otherwise, levels are counted from the same method's conduction edge in the perfect cell, with its atoms at rest, so a positive one is in the band. The valence edge is that cell's highest filled level, and a level under it means that the holes would rather be in the band. Two charges' forms may lie at different places, and what is calculated from both then includes the energy of that move. The edges are from a 2×2×2 mesh through Γ. Electrons that spread over more than a quarter of the atoms are the band's, and give no value. Atoms' charges and spins, lengths and harmonic wavenumbers are r²SCAN's, the last with all but the defect's own atoms held. A free energy adds the ideal gases, those atoms' modes and an O₂'s spin states, less the chosen O's three modes for each O of the film that those atoms include or replace, and no other change in the film's vibrations or edges. To see whether the glass itself had relaxed, each of r²SCAN's forms was undone and relaxed, which can miss a gain. A form one hop away wasn't, and may include one. It's the end of a hop that was recorded, and others may end lower. In, Ga and Zn count as bonded to O, F or N within 2.65, 2.35 and 2.5 Å, and to Cl within 0.35 more. Two anions are bonded within 2.1 Å, or 2.3 with Cl. A metal's count of O leaves out an added O₂. Its bond to O is broken or made if it passes that length by 0.15 Å on both sides. Coordinates are in Å from the middle of the defect's anions, or from the O that has most of a lone hole, as are a form's distances to the chosen site and to other forms. The film's change leaves out any atom that is added or taken out, with its bonds.", "film's_making": "The film is modelled by 8 cubic, periodic and stoichiometric cells of 174 atoms, with no surface and no hydrogen of their own. A learned potential cooled each from a melt, at 10 K/ps from 1,900 to 700 K, at no pressure. r²SCAN relaxed the cells to zero pressure, though a cube keeps a shear stress of about 1 GPa, and aged them: it put a vacancy (neutral, and +2) or a proton at each O, or a hydride beside each metal atom, relaxed, undid that and relaxed again, and kept any form that was over 0.04 eV lower with no O–O or metal–metal bond. A wider search can still find lower ones. A sputtered or ALD film isn't made so, and its structure may differ.", "known_errors": "At 30 sites of ten such defects in three compositions, r²SCAN's search was repeated with up to twice the starts and other random shakes. Of their 55 forms, 51 kept their energy within 0.05 eV. The other four differed by 0.3 to 0.5 eV (20 to 35% of r²SCAN's mean gap), two each way, so a search can miss a lower form. The two that fell were among the five traps beside F or Cl, so the level (+1/−1) may well be too high, there by 0.15 eV. In cells four times as large, relaxed again in r²SCAN at the lower cutoff and with no new search, 55 formation energies moved by 0.13 eV, and 39 levels by 0.12 (root mean squares; both about 9% of that gap). Those of charged added O, of two holes and of two trapped electrons moved by up to 0.5. At the same structures, 16 r²SCAN levels differed in VASP by 0.04 eV, and 47 formation energies by 0.08 (root mean squares; 3 and 6% of that gap). At 15 sites this defect's formation energy at +1 was higher there, by 0.13 eV (9%) on average, for a reason that we haven't traced. From each method's conduction edge, 27 two-electron levels of added O, and of N, F or Cl in an O's place, lay on average 0.60 eV higher in r²SCAN than in the RPA with G₀W₀'s edge, and 0.42 higher in HSE06 (20 and 14% of G₀W₀'s gap). DD-PBE0's and HISS's differed from the RPA's by 2 and 4% of it (root mean squares).", "lab_check": "No energy or level of this defect in an amorphous film was compared with a measurement, so those and their trends with composition are unchecked. In crystals, the enthalpies of making ZnCl₂, GaCl₃ and InCl₃ from their metals' oxides and Cl₂, with O₂ given off, were compared with measured ones, at 298 K and with r²SCAN's harmonic modes. HSE06's were 0.06 eV off for each Cl (a root mean square; 25% of these small enthalpies), within our bar of 0.2 eV, r²SCAN's 28%, DD-PBE0's 24% and HISS's 9%. HSE06's changes between metals were off by 12% of the measured changes, within our bar of 50%. None has dispersion, which would lower these open crystals, so errors may cancel there. HSE06's gap of amorphous InGaZnO₄ is 21% under measured ones, and DD-PBE0's and HISS's are 8 to 9% over.", "cell": {"atoms": "In12 Ga48 Zn12 O102", "side_Å": 12.8, "film's_density_g/cm³": 5.53}, "site": "cell 8, site 91 (InGaZn), an O that was chosen at random, apart from its cell's others", "that_O_in_the_perfect_film": {"its_metals_(and_how_many_O_each_has)": "Ga at 1.82 Å (4 O), Zn at 1.96 Å (5 O), In at 2.08 Å (6 O)", "Bader_charge_e": -1.28, "electron's_potential_energy_over_the_mean_at_O_eV": 0.36, "atoms_within_3.5_Å_of_it_xyz": "O 0.00 0.00 0.00; Ga -1.21 0.97 -0.96; Zn 0.06 -1.47 -1.29; In 1.65 0.89 0.90; O -0.53 0.26 -2.63; O 0.67 0.46 2.86; O 1.68 -2.52 -0.46; O -2.93 0.31 -0.99; O -1.51 2.71 -0.33; O 2.58 1.21 -1.27; O -1.70 -2.47 -0.91; Ga -1.13 0.17 2.94; O -2.46 0.89 1.83; O 1.38 2.88 0.16; O -1.80 -1.46 2.35; O 3.09 -0.53 1.35"}, "cell's_gap_eV": {"r²SCAN": 1.56, "HSE06": 2.76, "DD-PBE0": 3.91, "HISS": 3.7, "HSE06, relaxed": 2.81}, "calculated_static_permittivity_in_the_correction": 11.9, "charges": [{"charge": "+1", "starting_structures": "26", "it_is": "a chloride ion", "its_anions": [{"atom": "Cl", "its_metals_(and_how_many_O_each_has)": "Zn at 2.35 Å (5 O), Ga at 2.38 Å (4 O), In at 2.50 Å (5 O)", "Bader_charge_e": -0.61}], "from_the_chosen_site_Å": 0.26, "film's_change": {"furthest_move": "Ga by 0.52 Å", "move_over_0.5_Å": "1 Ga", "bonds_made": "1 Ga–O"}, "atoms_within_3.5_Å_xyz": "Cl 0.00 0.00 0.00; Zn 0.31 -1.34 -1.90; Ga -1.15 1.39 -1.56; In 2.02 1.17 0.88; O 0.84 0.64 2.74; O -0.30 0.32 -2.92; Ga -0.97 0.32 2.83; O -2.74 0.51 -1.20; O -1.62 -1.32 2.22; O 1.80 -2.41 -0.70; O -1.50 -2.38 -1.29; O -2.33 1.03 1.76; O -1.37 2.89 -0.44; O 2.76 1.35 -1.34; O 1.55 3.06 0.04", "its_own_atoms'_wavenumbers_cm⁻¹": [294, 219, 207], "formation_energy_eV": {"r²SCAN": 1.84, "HSE06": 2.2, "DD-PBE0": 2.67, "HISS": 2.75, "HSE06, relaxed": 2.22}, "of_which_the_images'_correction_in_r²SCAN_eV": 0.11, "to_add_for_a_free_energy_eV": {"against": "1 bar of Cl₂ and 0.2 bar of O₂", "100 °C": -0.03, "250 °C": -0.05}}, {"charge": "−1", "starting_structures": "45, of which 24 shared their charge with a band, or had no bond to hold it", "it_is": "a chloride ion, with two electrons trapped near it", "its_anions": [{"atom": "Cl", "its_metals_(and_how_many_O_each_has)": "Zn at 2.32 Å (4 O), In at 2.51 Å (4 O), Ga at 2.53 Å (5 O)", "Bader_charge_e": -0.64}], "trapped_electrons": {"of_the_highest_filled_level": "In with 4 O has 19% (and gains 0.69 e), Ga with 3 O has 16% (and gains 0.53 e)", "closest_of_those_metals": "In–Ga at 2.72 Å, against 3.33 in the perfect film"}, "from_the_chosen_site_Å": 0.32, "film's_change": {"furthest_move": "O by 1.98 Å", "move_over_0.5_Å": "3 O and 4 Ga", "bonds_broken": "1 In–O, 4 Ga–O and 1 Zn–O", "bonds_made": "6 Ga–O"}, "atoms_within_3.5_Å_xyz": "Cl 0.00 0.00 0.00; Zn 0.17 -1.66 -1.62; In 2.30 0.61 0.81; Ga -1.31 1.22 -1.79; O -0.22 0.08 -2.88; Ga -0.80 0.05 2.84; O 1.02 0.31 2.77; O -2.78 0.31 -1.07; O -2.21 0.85 1.87; O -1.34 2.68 -0.49; O -1.54 -1.55 2.20; O -1.57 -2.53 -0.97; O 1.71 -2.66 -0.71; O 1.96 2.66 0.23; O 2.87 1.11 -1.46", "its_own_atoms'_wavenumbers_cm⁻¹": [280, 233, 177], "trapped_electrons'_Kohn–Sham_level_from_the_conduction_edge_eV": {"r²SCAN": -1.12, "HSE06": -1.85, "DD-PBE0": -2.87, "HISS": -2.5, "HSE06, relaxed": -1.89}, "formation_energy_eV": {"r²SCAN": 3.03, "HSE06": 3.08, "DD-PBE0": 2.68, "HISS": 3.18, "HSE06, relaxed": 3.04}, "of_which_the_images'_correction_in_r²SCAN_eV": 0.09, "to_add_for_a_free_energy_eV": {"against": "1 bar of Cl₂ and 0.2 bar of O₂"}}], "between_the_charges'_forms_in_r²SCAN_Å": {"+1 and −1": 0.3}, "levels_from_the_conduction_edge_eV": {"(+1/−1)": {"r²SCAN": 0.59, "HSE06": 0.44, "DD-PBE0": 0.01, "HISS": 0.21, "HSE06, relaxed": 0.41}}, "stablest_of_these_charges_at_the_conduction_edge,_before_any_hop": {"r²SCAN": "+1", "HSE06": "+1", "DD-PBE0": "+1", "HISS": "+1", "HSE06, relaxed": "+1"}, "those_methods_agree_on_it": true, "formation_energy_of_this_site's_bare_vacancy,_before_any_settling_elsewhere,_by_charge_eV": {"+2": {"r²SCAN": 4.73, "HSE06": 5.03, "DD-PBE0": 6.05, "HISS": 6.21, "HSE06, relaxed": 5.09}, "0": {"r²SCAN": 3.5, "HSE06": 3.32, "DD-PBE0": 3.42, "HISS": 3.78, "HSE06, relaxed": 3.33}}, "energy_of_filling_it_from_½Cl₂,_with_electrons_at_the_conduction_edge_eV": {"from charge 0 to +1": {"r²SCAN": -1.66, "HSE06": -1.11, "DD-PBE0": -0.75, "HISS": -1.02, "HSE06, relaxed": -1.11}, "from charge +2 to +1": {"r²SCAN": -2.89, "HSE06": -2.82, "DD-PBE0": -3.39, "HISS": -3.46, "HSE06, relaxed": -2.87}}, "if_it_parts_into_that_vacancy_and_a_distant_ion": {"added_ions_compared_in_this_cell": 1, "formation_energy_of_the_lowest_at_−1_eV": {"r²SCAN": -0.87, "HSE06": -0.75, "DD-PBE0": -1.29, "HISS": -1.31, "HSE06, relaxed": -0.77}, "its_sum_with_the_neutral_vacancy's_eV": {"r²SCAN": 2.63, "HSE06": 2.57, "DD-PBE0": 2.13, "HISS": 2.47, "HSE06, relaxed": 2.56}, "that_sum_over_the_searched_form_at_−1_eV": {"r²SCAN": -0.39, "HSE06": -0.51, "DD-PBE0": -0.56, "HISS": -0.71, "HSE06, relaxed": -0.48}, "level_(+1/−1)_with_that_sum,_from_the_conduction_edge_eV": {"r²SCAN": 0.4, "HSE06": 0.18, "DD-PBE0": -0.27, "HISS": -0.14, "HSE06, relaxed": 0.17}}, "notes": ["At charge −1, the film doesn't go back once the defect is undone, but in r²SCAN stays 0.32 eV over where it began.", "In r²SCAN, HSE06, DD-PBE0, HISS and relaxed HSE06 it's a shallow donor here, unless the ion can leave its site behind, and this form at −1 is at most metastable."], "note_on_the_runs": "A run of rough relaxations has up to four, with the time of all and the steps of the longest.", "run_times": ["rough r²SCAN relaxations of a search, in our DFT code, 29 runs (174 atoms): 150 to 1,456 s each on 4 vCPUs (AMD EPYC, Intel Xeon).", "relaxations with a learned potential, and not DFT (174 atoms): 8 s on one shared H100.", "r²SCAN relaxation and single point, in our DFT code, 4 runs (174 atoms): 142 to 379 s each on 8 vCPUs (AMD EPYC, Intel Xeon).", "single points in HSE06, DD-PBE0, HISS, with the search for lower states, in our DFT code, 3 runs (174 atoms): 40 to 66 s each on one H100.", "HSE06 relaxation and single point, in our DFT code, 3 runs (174 atoms): 23 to 25 s each on one H100.", "r²SCAN force constants by finite differences, in our DFT code, 3 runs (174 atoms): 255 to 713 s each on 8 vCPUs (AMD EPYC, Intel Xeon).", "the molecule Cl₂ in each method, with its modes, in our DFT code (2 atoms): 507 s on 8 vCPUs (Intel Xeon).", "the molecule O₂ in each method, in our DFT code (2 atoms): 68 s on one H200.", "rough r²SCAN relaxations of a search, in our DFT code (174 atoms): 40 s on 8 vCPUs (AMD EPYC).", "single points in r²SCAN, HSE06, DD-PBE0, HISS, with the search for lower states, in our DFT code (174 atoms): 137 s on one H100.", "single points in HSE06, with the search for lower states, in our DFT code (174 atoms): 43 s on one H100."]}